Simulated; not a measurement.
{"material": "amorphous Mg₀.₉Ta₀.₁O₀.₇N₀.₃ on InGaAs₂", "family": "amorphous insulators on silicon, germanium and other cubic channels", "design": {"channel": "InGaAs2", "host": "Mg", "guest": "Ta", "share": 0.1, "nitrogen": 0.3}, "what": "one cell of amorphous Mg₀.₉Ta₀.₁O₀.₇N₀.₃", "formula": "Mg63Ta7N21O49", "method": "Quenched from the melt with the learned potential PET-MAD, which also gave the vibrations, and relaxed with its cell in r²SCAN (our DFT code). The gap with vibrations is from one snapshot, so its difference from the gap at rest is noisy. A gap is at Γ. It passes over one filled level for every 20 anions, and up to as many empty ones that are spread over fewer than ten atoms. The optical permittivity is from r²SCAN in VASP.", "check_against_measurements": {"summary": "This method failed its check, against internal photoemission from one group on 12 channels and photoemission from seven groups on silicon. Between channels, a change in the insulator's conduction edge over the channel's valence edge was 0.68 eV off (root mean square), where 0.5 was allowed and predicting no change gives 0.70. A change of insulator was 0.69 eV off for electrons, against 0.64, and 0.87 for holes, against 0.92. Without silica, both were about twice as far off as predicting no change. Against internal photoemission, the conduction edges of insulators other than silica lay 0.5 eV too low on silicon, on average, and 0.5 eV too high on germanium. Barriers for holes were 0.7 eV too high on average, and Al₂O₃'s and HfO₂'s on silicon 0.9 to 2.3 eV too high. Nine of the alloy channels weren't compared, SiGe among them. The channel's gap, which the barrier for electrons subtracts, is unchecked, as are the density, the permittivity and the bonds.", "properties": {}}, "caveats": ["By our own rule, a cell is partly crystallised if its cations' strongest Bragg peak is over half a perfect crystal's. Glassy ones have 0.15 to 0.4 of it, and some lie between.", "The hybrid's gaps of these glasses can miss those of real films by about 2 eV either way. Silica's is 9.9 eV against a measured 8.9 (Afanas'ev and Stesmans, 2000)."], "quench_ps": 13.8, "partly_crystallised": false, "density_g_cm3": 3.802, "optical_permittivity_zz": 3.659, "gap_ev": {"r2scan": 2.714, "hse06": 3.414, "dielectric_dependent_pbe0": 4.311, "dielectric_dependent_pbe0_with_vibrations": 4.102}, "cations": {"Mg": {"anions_around": 4.444, "median_bond_angstrom": 2.056}, "Ta": {"anions_around": 4.857, "median_bond_angstrom": 1.96}}, "largest_force_left_ev_angstrom": 0.055, "structure_from_learned_potential": {"lattice_angstrom": [[11.916, 0.0, 0.0], [0.0, 11.916, 0.0], [0.0, 0.0, 11.916]], "sites_fractional": [["O", 0.043, 0.3223, 0.772], ["Mg", 0.4662, 0.0792, 0.5314], ["Mg", 0.6501, 0.5203, 0.6533], ["Mg", 0.4869, 0.443, 0.8593], ["Mg", 0.5343, 0.2878, 0.397], ["Mg", 0.9172, 0.6577, 0.662], ["Mg", 0.222, 0.6315, 0.9078], ["Mg", 0.7754, 0.257, 0.4694], ["O", 0.9761, 0.6863, 0.1244], ["O", 0.8626, 0.731, 0.3517], ["N", 0.524, 0.0958, 0.7782], ["N", 0.9963, 0.7983, 0.5962], ["O", 0.7849, 0.2758, 0.0727], ["N", 0.3386, 0.601, 0.3027], ["Mg", 0.1412, 0.721, 0.1195], ["Mg", 0.2888, 0.8365, 0.582], ["Mg", 0.758, 0.4005, 0.955], ["Mg", 0.0084, 0.078, 0.1277], ["O", 0.0222, 0.1588, 0.9793], ["O", 0.2222, 0.7126, 0.68], ["Mg", 0.9187, 0.8149, 0.2185], ["Mg", 0.2101, 0.3455, 0.8038], ["O", 0.8443, 0.4768, 0.3598], ["O", 0.0877, 0.9498, 0.7936], ["Mg", 0.4062, 0.1824, 0.881], ["Mg", 0.333, 0.2132, 0.3805], ["N", 0.2185, 0.1096, 0.3199], ["O", 0.1837, 0.2121, 0.5572], ["O", 0.5701, 0.3905, 0.7267], ["Mg", 0.0107, 0.4674, 0.8603], ["Mg", 0.3783, 0.6264, 0.1344], ["Mg", 0.9679, 0.9665, 0.6603], ["O", 0.9336, 0.1307, 0.7186], ["O", 0.5102, 0.453, 0.3985], ["Ta", 0.1833, 0.9739, 0.244], ["O", 0.0299, 0.0347, 0.5159], ["Mg", 0.3116, 0.1958, 0.6595], ["O", 0.2269, 0.8974, 0.4297], ["O", 0.6508, 0.6334, 0.457], ["O", 0.4807, 0.5703, 0.6116], ["N", 0.5457, 0.8022, 0.7513], ["Mg", 0.8798, 0.2951, 0.7617], ["O", 0.2245, 0.5868, 0.076], ["N", 0.429, 0.2416, 0.523], ["Mg", 0.3234, 0.5673, 0.6887], ["Mg", 0.3204, 0.9148, 0.0446], ["O", 0.3819, 0.3361, 0.9247], ["O", 0.8508, 0.1859, 0.3403], ["Mg", 0.6786, 0.1907, 0.9765], ["Mg", 0.5378, 0.8243, 0.155], ["N", 0.3823, 0.9226, 0.8812], ["Mg", 0.5368, 0.0069, 0.959], ["Mg", 0.0894, 0.7832, 0.7542], ["Mg", 0.8097, 0.6025, 0.8515], ["O", 0.7564, 0.561, 0.0149], ["O", 0.3952, 0.7566, 0.4751], ["O", 0.4589, 0.0427, 0.3538], ["Mg", 0.1056, 0.4653, 0.1169], ["Mg", 0.3918, 0.4267, 0.2726], ["Mg", 0.4819, 0.887, 0.4128], ["O", 0.3794, 0.59, 0.8525], ["Mg", 0.6923, 0.7074, 0.0363], ["Mg", 0.929, 0.0519, 0.3838], ["Mg", 0.1891, 0.1852, 0.005], ["O", 0.9807, 0.6434, 0.8172], ["Mg", 0.0604, 0.1611, 0.8204], ["O", 0.2495, 0.5341, 0.5196], ["O", 0.5971, 0.3958, 0.9823], ["O", 0.0507, 0.473, 0.2761], ["Mg", 0.4658, 0.7306, 0.8854], ["N", 0.5216, 0.6943, 0.051], ["O", 0.6737, 0.5646, 0.2371], ["Mg", 0.7895, 0.0723, 0.7971], ["Ta", 0.7987, 0.9074, 0.0113], ["O", 0.4642, 0.9647, 0.114], ["Mg", 0.851, 0.8112, 0.4964], ["Mg", 0.0649, 0.8586, 0.4439], ["O", 0.982, 0.5669, 0.5414], ["Mg", 0.7479, 0.2296, 0.2255], ["O", 0.4292, 0.4687, 0.1195], ["Mg", 0.0233, 0.1951, 0.5869], ["O", 0.5842, 0.8324, 0.3073], ["N", 0.2386, 0.1696, 0.831], ["O", 0.9329, 0.3025, 0.5092], ["Mg", 0.1928, 0.0579, 0.4899], ["O", 0.2543, 0.36, 0.3546], ["N", 0.3326, 0.9954, 0.6366], ["O", 0.2043, 0.3288, 0.094], ["O", 0.1309, 0.7738, 0.9524], ["Mg", 0.4598, 0.3911, 0.6077], ["Ta", 0.4947, 0.1026, 0.2073], ["Mg", 0.2922, 0.4423, 0.0069], ["O", 0.9672, 0.4455, 0.0317], ["N", 0.7867, 0.9567, 0.4291], ["O", 0.6502, 0.0956, 0.2194], ["Ta", 0.6778, 0.4897, 0.3829], ["Mg", 0.882, 0.4496, 0.5287], ["Mg", 0.701, 0.95, 0.2836], ["O", 0.7207, 0.4251, 0.5377], ["N", 0.7882, 0.9397, 0.6809], ["Mg", 0.4748, 0.3181, 0.0665], ["Mg", 0.1248, 0.6456, 0.5539], ["Mg", 0.1904, 0.5174, 0.3563], ["Mg", 0.5403, 0.7315, 0.5934], ["O", 0.173, 0.4793, 0.8874], ["O", 0.6788, 0.3249, 0.3417], ["Mg", 0.5879, 0.5251, 0.0894], ["Mg", 0.9532, 0.3283, 0.33], ["Mg", 0.8787, 0.5472, 0.1271], ["Ta", 0.272, 0.7421, 0.3431], ["O", 0.7526, 0.6485, 0.6996], ["O", 0.9523, 0.9364, 0.0452], ["Mg", 0.9684, 0.7257, 0.9613], ["O", 0.3115, 0.385, 0.681], ["Mg", 0.1698, 0.2612, 0.24], ["N", 0.2693, 0.821, 0.1977], ["Mg", 0.2366, 0.3676, 0.5305], ["Mg", 0.0904, 0.9398, 0.9589], ["O", 0.0132, 0.2338, 0.2015], ["Mg", 0.9502, 0.2847, 0.0578], ["Mg", 0.4153, 0.5819, 0.4582], ["Ta", 0.7049, 0.0016, 0.5599], ["N", 0.7986, 0.7775, 0.9161], ["N", 0.0254, 0.947, 0.275], ["Mg", 0.9672, 0.6001, 0.3691], ["O", 0.6859, 0.1638, 0.5728], ["N", 0.5577, 0.934, 0.5581], ["Mg", 0.6995, 0.7166, 0.3129], ["O", 0.7435, 0.2293, 0.8272], ["Mg", 0.2442, 0.0045, 0.789], ["N", 0.1244, 0.6932, 0.3771], ["Mg", 0.6193, 0.233, 0.7178], ["N", 0.7436, 0.8417, 0.1493], ["N", 0.1849, 0.0213, 0.0862], ["N", 0.4497, 0.2516, 0.2427], ["Ta", 0.4654, 0.9495, 0.7385], ["O", 0.8438, 0.4456, 0.8185], ["N", 0.7097, 0.0224, 0.9491], ["O", 0.5114, 0.1595, 0.0289], ["Mg", 0.716, 0.8062, 0.7624]]}, "structure_after_r2scan": {"lattice_angstrom": [[12.268, 0.039, 0.198], [0.039, 11.724, -0.064], [0.198, -0.064, 11.774]], "sites_fractional": [["O", 0.0447, 0.3129, 0.7676], ["Mg", 0.4745, 0.0897, 0.5338], ["Mg", 0.6425, 0.5279, 0.6553], ["Mg", 0.4861, 0.4454, 0.8675], ["Mg", 0.5307, 0.2964, 0.3937], ["Mg", 0.9231, 0.658, 0.6615], ["Mg", 0.2181, 0.6293, 0.9086], ["Mg", 0.7669, 0.2659, 0.4813], ["O", 0.9755, 0.6799, 0.1266], ["O", 0.8693, 0.73, 0.3589], ["N", 0.5294, 0.0926, 0.7797], ["N", 0.9964, 0.8, 0.5965], ["O", 0.7867, 0.2734, 0.0758], ["N", 0.3405, 0.6031, 0.2985], ["Mg", 0.1375, 0.7218, 0.1228], ["Mg", 0.2854, 0.8432, 0.5801], ["Mg", 0.7561, 0.3931, 0.9449], ["Mg", 0.0103, 0.0753, 0.1286], ["O", 0.0264, 0.1548, 0.9802], ["O", 0.221, 0.715, 0.6775], ["Mg", 0.9199, 0.814, 0.2216], ["Mg", 0.2027, 0.3429, 0.7993], ["O", 0.8481, 0.4709, 0.3656], ["O", 0.0972, 0.9511, 0.7922], ["Mg", 0.4038, 0.1781, 0.8777], ["Mg", 0.3391, 0.2066, 0.3682], ["N", 0.2154, 0.1145, 0.3142], ["O", 0.1787, 0.2155, 0.5601], ["O", 0.5688, 0.394, 0.731], ["Mg", 0.0086, 0.4618, 0.8585], ["Mg", 0.3756, 0.6263, 0.1265], ["Mg", 0.9667, 0.9672, 0.6591], ["O", 0.9344, 0.1186, 0.7326], ["O", 0.5169, 0.4651, 0.3822], ["Ta", 0.1808, 0.9757, 0.241], ["O", 0.022, 0.045, 0.5161], ["Mg", 0.3034, 0.1867, 0.657], ["O", 0.2176, 0.9005, 0.4332], ["O", 0.6506, 0.6424, 0.4534], ["O", 0.4793, 0.5719, 0.6075], ["N", 0.5511, 0.797, 0.749], ["Mg", 0.88, 0.2914, 0.7474], ["O", 0.2234, 0.5877, 0.0778], ["N", 0.4199, 0.2502, 0.5186], ["Mg", 0.3238, 0.5707, 0.6871], ["Mg", 0.3235, 0.9187, 0.0455], ["O", 0.3869, 0.3322, 0.9272], ["O", 0.8562, 0.2019, 0.3536], ["Mg", 0.6789, 0.1896, 0.9835], ["Mg", 0.5235, 0.8185, 0.1614], ["N", 0.3862, 0.9174, 0.8824], ["Mg", 0.5419, 0.0019, 0.9556], ["Mg", 0.089, 0.7838, 0.7524], ["Mg", 0.8143, 0.5999, 0.8491], ["O", 0.7496, 0.5591, 0.0049], ["O", 0.3907, 0.7626, 0.47], ["O", 0.4572, 0.0484, 0.3544], ["Mg", 0.0994, 0.4679, 0.1105], ["Mg", 0.3943, 0.4297, 0.2676], ["Mg", 0.4814, 0.8917, 0.4121], ["O", 0.3743, 0.5912, 0.8558], ["Mg", 0.6896, 0.7094, 0.0329], ["Mg", 0.9262, 0.0574, 0.3861], ["Mg", 0.1859, 0.1855, 0.0055], ["O", 0.9831, 0.6406, 0.8155], ["Mg", 0.0629, 0.1504, 0.8207], ["O", 0.2552, 0.5351, 0.5173], ["O", 0.5999, 0.3876, 0.9828], ["O", 0.0614, 0.4596, 0.2811], ["Mg", 0.4631, 0.7321, 0.8848], ["N", 0.524, 0.6928, 0.0485], ["O", 0.6995, 0.5655, 0.2303], ["Mg", 0.7914, 0.0692, 0.8007], ["Ta", 0.8038, 0.9052, 0.0137], ["O", 0.4632, 0.9633, 0.1158], ["Mg", 0.8502, 0.8157, 0.5039], ["Mg", 0.0623, 0.8524, 0.4399], ["O", 0.9874, 0.5585, 0.5422], ["Mg", 0.7529, 0.2287, 0.2328], ["O", 0.4299, 0.47, 0.1119], ["Mg", 0.0208, 0.2043, 0.6], ["O", 0.5852, 0.8337, 0.3056], ["N", 0.2404, 0.1677, 0.831], ["O", 0.8936, 0.2985, 0.5754], ["Mg", 0.1768, 0.0666, 0.4789], ["O", 0.2633, 0.3596, 0.351], ["N", 0.3433, 0.9962, 0.6392], ["O", 0.2004, 0.3293, 0.0943], ["O", 0.1269, 0.7703, 0.9525], ["Mg", 0.4576, 0.3901, 0.6187], ["Ta", 0.5031, 0.1041, 0.2038], ["Mg", 0.2899, 0.4378, 0.0068], ["O", 0.9607, 0.4456, 0.036], ["N", 0.7851, 0.9598, 0.4247], ["O", 0.6539, 0.0978, 0.2217], ["Ta", 0.6795, 0.4938, 0.3812], ["Mg", 0.8719, 0.4541, 0.5419], ["Mg", 0.6999, 0.9499, 0.2813], ["O", 0.7115, 0.4351, 0.5352], ["N", 0.785, 0.9379, 0.6744], ["Mg", 0.4758, 0.3155, 0.0645], ["Mg", 0.1273, 0.6406, 0.5528], ["Mg", 0.1953, 0.5152, 0.354], ["Mg", 0.5451, 0.735, 0.5828], ["O", 0.1658, 0.4748, 0.8937], ["O", 0.6767, 0.3259, 0.3446], ["Mg", 0.5904, 0.5231, 0.0871], ["Mg", 0.9468, 0.3389, 0.3123], ["Mg", 0.8594, 0.5492, 0.125], ["Ta", 0.2715, 0.7432, 0.3418], ["O", 0.7608, 0.644, 0.6957], ["O", 0.9533, 0.9349, 0.0418], ["Mg", 0.9701, 0.7218, 0.9628], ["O", 0.3099, 0.3907, 0.6848], ["Mg", 0.1621, 0.2731, 0.2458], ["N", 0.2691, 0.8232, 0.1959], ["Mg", 0.2539, 0.3644, 0.5266], ["Mg", 0.0922, 0.9379, 0.9586], ["O", 0.0114, 0.2314, 0.1986], ["Mg", 0.9469, 0.2812, 0.0546], ["Mg", 0.4144, 0.5846, 0.4547], ["Ta", 0.7012, 0.0026, 0.5581], ["N", 0.8038, 0.776, 0.9136], ["N", 0.0262, 0.9472, 0.2739], ["Mg", 0.9722, 0.5949, 0.3706], ["O", 0.6682, 0.1656, 0.5703], ["N", 0.5591, 0.9327, 0.5559], ["Mg", 0.7103, 0.7236, 0.3093], ["O", 0.7442, 0.2305, 0.8301], ["Mg", 0.2522, 0.9984, 0.7939], ["N", 0.1271, 0.6894, 0.3741], ["Mg", 0.6221, 0.2347, 0.7276], ["N", 0.7556, 0.8349, 0.1548], ["N", 0.1846, 0.0195, 0.0819], ["N", 0.456, 0.2546, 0.2385], ["Ta", 0.471, 0.9466, 0.7355], ["O", 0.8507, 0.4418, 0.816], ["N", 0.7111, 0.018, 0.9547], ["O", 0.5161, 0.1545, 0.0301], ["Mg", 0.7168, 0.8028, 0.7616]]}, "run_times": ["r²SCAN and HSE06 on the channel's crystal in our DFT code (8 atoms): 279 s on 16 vCPUs (AMD EPYC).", "melt, quench and vibrations of the glass with PET-MAD, 6 runs (140 atoms): 1,659 to 4,506 s each on 4 vCPUs (AMD EPYC, Intel Xeon).", "r²SCAN relaxation of the glass in our DFT code, 6 runs (140 atoms): 149 to 463 s each on 16 vCPUs (AMD EPYC, Intel Xeon).", "levels of the glass in our DFT code, once with HSE06 and twice with dielectric-dependent PBE0, 6 runs (140 atoms): 396 to 1,969 s each on 16 vCPUs (AMD EPYC, Intel Xeon).", "melt and quench of the insulator on the channel with PET-MAD, 10 runs (280 atoms): 936 to 1,945 s each on 16 vCPUs (AMD EPYC, Intel Xeon).", "r²SCAN relaxation of the stack in our DFT code, 10 runs (280 atoms): 390 to 1,287 s each on 16 vCPUs (AMD EPYC, Intel Xeon)."]}